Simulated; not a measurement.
{"formula": "SrGeO3", "space_group": "Pm-3m", "property": "the elastic constants, and the bulk, shear and Young's moduli", "method": {"name": "small strains, starting from the crystal as relaxed in rev-vdW-DF2", "program": "VASP 6.6.1", "run_in": "rev-vdW-DF2", "as_run": ["VASP strained the relaxed crystal, in rev-vdW-DF2."], "in_general": "The cell is strained slightly along each independent direction, its atoms are relaxed, and the elastic constants are read from the stresses, in the ground state's own method and magnetic order. The moduli are Hill's means for a dense polycrystal at 0 K. They say how a perfect crystal gives at first, and nothing of when it yields or breaks. Our DFT code, VASP or ABINIT gives the forces and stresses, and our own scripts fit the constants to them. Outside our DFT code they also relax the atoms, and they correct VASP's stress for its cutoff."}, "notes": ["VASP strained the relaxed crystal, in rev-vdW-DF2."], "values": {"bulk_modulus_in_GPa": 171, "shear_modulus_in_GPa": 125, "Young's_modulus_in_GPa": 301}, "structure": {"cell": {"a": 3.826}, "sites": [["Sr", "1a", 0, 0, 0], ["Ge", "1b", 0.5, 0.5, 0.5], ["O", "3c", 0, 0.5, 0.5]], "relaxed_in": "rev-vdW-DF2", "starting_structure": "a measured one from the Crystallography Open Database"}, "notes_on_the_results": {"notes": ["Elastic constants in GPa (atoms relaxed under strains of about 2%): C₁₁ = 301, C₁₂ = 106, C₄₄ = 147.", "A polycrystal, by Hill's mean: bulk modulus 171 GPa, shear modulus 125 GPa, Young's modulus 301 GPa, Poisson's ratio 0.21."]}, "run_times": {"this_calculation": ["The learned potential PET-OMat, finite-difference Hessian to precondition DFT's relaxation, 2 runs (5 atoms): 1 s each on 4 vCPUs (AMD EPYC).", "VASP, rev-vdW-DF2 relaxation in a fixed cell for the elastic constants, 2 runs (5 atoms, 18×18×18 k-mesh, 1 step): 3.4 to 5.3 min each on 16 vCPUs.", "Together these used 2.3 vCPU-hours."]}}